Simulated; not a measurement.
{"formula": "Cs3RbNp2Se6", "space_group": "C2/m", "property": "electric field gradients and quadrupole couplings", "method": {"name": "r²SCAN+rVV10", "program": "dft", "known_error": "In our tests on 74 crystals, none a known magnet or with a U, 83 quadrupole couplings lay typically 10% from the measured ones, but small ones can be far off, and in four salts with nearly degenerate d orbitals Fe's Mössbauer splittings were mostly 1.6 to 3 times too large."}, "notes": ["The gradients are for atoms at rest. Vzz is the tensor's principal value of largest size. A coupling is the size of eQVzz/h, for the isotope's tabulated quadrupole moment Q (Stone, IAEA, INDC(NDS)-0833, 2021). A site's number counts its element's sites in the structure's order.", "Spin–orbit coupling is left out, which can move the gradients at and beside Np. In our tests it moved some heavy elements' by next to nothing, and Bi's in Bi₂Se₃ by over half.", "The gradients are those of the magnetic state, whose order, uneven filling of the orbitals or slight distortion can give a site a gradient or an asymmetry that the structure's symmetry forbids. Where it makes a site's atoms differ, the largest is given. An NQR line leaves out the hyperfine field of that order, which would split it.", "The remaining notes are on the crystal's structure and ground state.", "A partly filled 5f shell has several states in r²SCAN, and a calculation can end in one that is up to 0.1 eV per atom above the lowest, with another gap and another ranking of the magnetic orders.", "The ground state's moments on neptunium are the spins alone, without the orbital moments that spin–orbit coupling brings. The real moments on neptunium, and their order, may be quite different, or they may vanish.", "r²SCAN puts the filled 5f levels of neptunium too high and the empty ones too low, so the real gap may be much wider than r²SCAN's.", "With spin–orbit coupling a gap in r²SCAN+rVV10 is usually too narrow, so it needn't be nearer the real one than the gap without.", "r²SCAN+rVV10 can choose the wrong magnetic order, or give one to a crystal that really has none."], "caution": "Some of these results are doubtful; see the notes after them.", "structure": {"cell": {"a": 20.761, "b": 4.354, "c": 9.844, "beta": 107.82}, "sites": [["Cs", "2a", 0, 0, 0], ["Cs", "4i", 0.3491, 0, 0.6683], ["Rb", "2c", 0, 0, 0.5], ["Np", "4i", 0.3279, 0, 0.1638], ["Se", "4i", 0.1761, 0, 0.6478], ["Se", "4i", 0.1819, 0, 0.044], ["Se", "4i", 0.4629, 0, 0.2345]], "relaxed_in": "r²SCAN+rVV10", "starting_structure": "a calculated one from the Alexandria database"}, "values": {"sites": {"Cs1": {"Vzz_1e21_V_per_m2": -16.2, "asymmetry": 0.93, "isotope": "133Cs", "quadrupole_coupling_size_MHz": 1.35, "highest_NQR_line_MHz": 0.262}, "Cs2": {"Vzz_1e21_V_per_m2": 8.74, "asymmetry": 0.87, "isotope": "133Cs", "quadrupole_coupling_size_MHz": 0.725, "highest_NQR_line_MHz": 0.143}, "Rb": {"Vzz_1e21_V_per_m2": 5.98, "asymmetry": 0.93, "Vzz_axis": "at 77° to its shortest bond (to Se)", "isotope": "87Rb", "quadrupole_coupling_size_MHz": 19.3, "highest_NQR_line_MHz": 11.0}, "Np": {"Vzz_1e21_V_per_m2": null}, "Se1": {"Vzz_1e21_V_per_m2": -3.67, "asymmetry": 0.68}, "Se2": {"Vzz_1e21_V_per_m2": -1.59, "asymmetry": 0.16}, "Se3": {"Vzz_1e21_V_per_m2": 2.5, "asymmetry": 0.8}}}, "ground_state": {"method": "r²SCAN+rVV10", "program": "dft", "energy_above_hull_meV_per_atom": 7, "magnetic_order": "antiferromagnetic"}, "notes_on_the_results": {"notes": ["In 10²¹ V/m², Vzz comes out as +12.8 (asymmetry 0.73) at Np. That isn't given as a value, since the f shell may be partly filled, and this calculation can't be relied on for which of its orbitals are filled.", "Where the asymmetry is near 1, Vzz's sign and axis say little.", "The remaining notes are on the crystal's structure and ground state.", "The ground state's band edges weren't searched for again with spin–orbit coupling, so its gap with that may be too wide."]}, "run_times": {"this_property": ["r²SCAN+rVV10 single point with electric field gradients (24 atoms, 48 k-points, spin-polarised): 17 min on 16 vCPUs (Intel Xeon)."]}}